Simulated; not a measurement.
{"formula": "La2Rh5InB2", "space_group": "P4/mbm", "property": "electric field gradients and quadrupole couplings", "method": {"name": "r²SCAN", "program": "dft", "known_error": "In our tests on 74 crystals, 83 quadrupole couplings of various elements lay typically 10% from the measured ones, and within 25% four times in five, though small ones can be far off."}, "notes": ["The gradients are for atoms at rest. Vzz is the tensor's principal value of largest size. A coupling is the size of eQVzz/h, for the isotope's tabulated quadrupole moment Q (Stone, IAEA, INDC(NDS)-0833, 2021). A site's number counts its element's sites in the structure's order.", "Spin–orbit coupling is left out, which can move the gradients at and beside In. In our tests it moved some heavy elements' by next to nothing, and Bi's in Bi₂Se₃ by over half."], "caution": "Some of these results are doubtful; see the notes after them.", "values": {"sites": {"La": {"Vzz_1e21_V_per_m2": 29.0, "asymmetry": 0.2, "isotope": "139La", "quadrupole_coupling_size_MHz": 144, "highest_NQR_line_MHz": 30.8}, "Rh1": {"Vzz_1e21_V_per_m2": -9.77, "asymmetry": 0.65}, "Rh2": {"Vzz_1e21_V_per_m2": 7.27, "asymmetry": 0.51}, "In": {"Vzz_1e21_V_per_m2": 10.7, "asymmetry": 0.0, "Vzz_axis": "along c", "isotope": "115In", "quadrupole_coupling_size_MHz": 199, "highest_NQR_line_MHz": 33.2}, "B": {"Vzz_1e21_V_per_m2": 0.44, "asymmetry": 0.97, "isotope": "11B", "quadrupole_coupling_size_MHz": 0.43, "highest_NQR_line_MHz": 0.247}}}, "structure": {"cell": {"a": 9.864, "c": 3.256}, "sites": [["La", "4g", 0.1776, 0.6776, 0], ["Rh", "2c", 0, 0.5, 0.5], ["Rh", "8j", 0.0702, 0.2319, 0.5], ["In", "2a", 0, 0, 0], ["B", "4g", 0.381, 0.881, 0]], "relaxed_in": "r²SCAN", "starting_structure": "a calculated one from the Alexandria database"}, "ground_state": {"method": "r²SCAN", "program": "dft", "energy_above_hull_meV_per_atom": 32, "magnetic_order": "none"}, "notes_on_the_results": {"notes": ["By Löwdin's projections, In's p orbital along the axis of Vzz holds 0.66 electrons, and the two across it 0.84 each on average. These counts move charge from anions to cations, so they compare only between sites with like neighbours, and to about 0.03 electron. In our tests an imbalance of under 0.2 electron followed the gradient poorly.", "At La, Rh1, Rh2 and B, a coarser mesh of k-points may change the gradient by up to a quarter, or by 0.04 × 10²¹ V/m² where it is small.", "Where the asymmetry is near 1, Vzz's sign and axis say little."]}, "run_times": {"this_property": ["r²SCAN single point with electric field gradients, 2 runs (20 atoms): 14 s (288 k-points) and 22 s (600 k-points) on 16 vCPUs (Intel Xeon).", "r²SCAN single point (20 atoms, 288 k-points): 14 s on 16 vCPUs (AMD EPYC).", "Together these used 13 vCPU-minutes."]}}